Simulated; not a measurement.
{"title": "On ZnF₂(110), one Zn atom takes 2 H in exchange for the surface's halide", "sort": "ligand exchange", "process": "A model of a step in thermal atomic layer etching. Materials and reagents are varied systematically, so this pair needn't be a known or workable etch.", "surface": "ZnF₂(110). The reacting atom is one of the top Zn atoms, chosen for its low coordination. It starts with 5 F as neighbours, of which no F is terminal.", "notation": "Each energy is that of its equation's right side less the left, so it's negative where energy is released. What isn't in square brackets is a gas.", "series": [{"series": "On fluorides and fluorinated surfaces, a metal atom takes 2 H in exchange for the surface's halide", "what_changes": "the surface", "here": "ZnF₂(110)"}, {"series": "On the (110) face of a rutile difluoride, a metal atom takes 2 H in exchange for the surface's halide", "what_changes": "the compound", "here": "ZnF₂"}, {"series": "On ZnF₂(110), one Zn atom takes 2 of an anionic ligand in exchange for the surface's halide", "what_changes": "the ligand", "here": "H"}, {"series": "On ZnF₂(110), one Zn atom takes one H after another", "what_changes": "their number", "here": 2}, {"series": "On fluorides and fluorinated surfaces, a metal atom takes as many H as its valence", "what_changes": "the surface", "here": "ZnF₂(110)"}], "method": {"slab": "The slab was cut from the crystal, at r²SCAN+rVV10's lattice, as a stoichiometric and nonpolar one whose ending the learned potential PET-MAD chose. Both its sides were relaxed in r²SCAN+rVV10 before its lowest atoms were held. For this record DFT relaxed all but the 40 held atoms of the slab's 144 (Zn₄₈F₉₆), in a periodic cell of 13.24 by 14.13 Å at 62° (1.65 nm²) that is 30 Å high.", "dft": "Plane-wave PAW DFT in our DFT code, with a cutoff of 570 eV (around which the plane waves fade out), the Γ point alone, Gaussian smearing of 0.02 eV and a dipole correction. Each gas is one molecule in a box, at the same cutoff. Structures were converged on r²SCAN+rVV10's own forces, to 0.03 eV/Å unless a doubt says otherwise, by our optimiser, in which a learned potential only chooses the next point. Each energy is then a single point with a search for lower electronic states, magnetic ones included. The values in HSE06-D3(BJ), rev-vdW-DF2, RPBE and ωB97M-V are such single points on r²SCAN+rVV10's structures, and not those methods' own minima or saddles. RPBE has no dispersion term, so can put a state that dispersion binds, as it does a large adsorbed molecule, far too high.", "search": "Each changed surface was searched with the potential PET-MAD-S 1.6, learned from r²SCAN without spin, with D3(BJ) added, in 144 to 624 relaxations from random starts, short hot dynamics, ligands placed anew and hops of anions. Only forms in which every ligand is whole and bonded to the reacting atom, and no other metal atom has moved by over 1.6 Å, were counted. Those counts include a deeper search, from new starts and with more moves of anions, for the surface with 2 H on its Zn atom and 2 F fewer and the surface without its Zn atom and 2 F. The vacancy was also searched without the limit on moves. Molecules' shapes and spins were searched with the learned potential OrbMol-v2. DFT relaxed the lowest one or few of each, and its own lowest is given. A lower form may exist.", "crystal": "The bulk crystal is ZnF₂ in the space group P4_2/mnm, relaxed in r²SCAN+rVV10, with a 5×5×7 mesh of k-points."}, "known_errors": ["This sort missed our check against the temperatures at which chlorosilanes and TiCl₄ begin to etch fluoride powders, which tests only an order. Over 17 cases, the energy of an atom's whole removal from one flat face in r²SCAN+rVV10 put 28 of 38 like pairs (74%) in the measured order, where the mark was 75% and chance gives 50%. Those cases rest on seven slabs, and no other ligand or sort of surface was tested.", "A search with twice the effort and another seed led DFT to a form of one of the changed surfaces over 0.1 eV lower in 11 of 46 repeated cases (by up to 1.33 eV). Those repeats were made without any deeper search. On halides, slabs with 1.5 to 2.1 times the atoms changed 12 cases' energies by 0.076 eV on average (2.1% of their mean size), and by at most 0.22. VASP, on the same structures and where it found the same total moments, changed 26 cases' energies by 0.035 eV on average (1.3% of their mean size), and by at most 0.18. A finer k-mesh changed 24 cases' energies by 0.007 eV on average (0.2% of their mean size), and by at most 0.08.", "With two or more ligands on the atom, one search alone can miss a far lower form. ", "Molecules and crystals passed our check of the changes between like cases, against measured or tabulated enthalpies, which include the vibrations that these energies lack. r²SCAN+rVV10's mean errors, with their shares of the enthalpies' mean size, were 0.17 eV (5%) for 19 sublimations of halides, 0.10 eV (9%) for 13 gaseous dimers and adducts, 0.31 eV (33%) for 9 gas reactions that each exchange two to four F for Cl (half of it from InF₃ alone) and 0.33 eV (35%) for 4 reactions that form gaseous acetylacetonates. In the first two groups its values mostly lie above the enthalpies. On r²SCAN+rVV10's structures the four shares were 4, 8, 50 and 52% in HSE06-D3(BJ); 11, 10, 39 and 46% in rev-vdW-DF2; 43, 42, 41 and 53% in RPBE; 4, 5, 35 and 24% in ωB97M-V.", "Energies are electronic ones, extrapolated to no smearing, with no zero-point, thermal or entropy terms and no spin–orbit coupling. They hold for this slab and coverage, and the slab's size wasn't varied for this case.", "These are differences between minima. No barrier was calculated, nor any decomposition of the ligands, and each gas is the one written molecule, though some would condense or form larger ones."], "values": [{"quantity": "energy to take up the last ligand from its acid", "definition": "[the surface with 1 H on its Zn atom and 1 F fewer] + H₂ → [the surface with 2 H on its Zn atom and 2 F fewer] + HF", "eV": {"r²SCAN+rVV10": 1.51, "HSE06-D3(BJ)": 1.24, "rev-vdW-DF2": 1.24, "RPBE": 0.94, "ωB97M-V": 1.41}, "agreement": "The 4 methods with dispersion agree on the sign, and span 0.27 eV, or 18% of r²SCAN+rVV10's value. RPBE, without dispersion, has the same sign as r²SCAN+rVV10."}, {"quantity": "energy for the atom to leave with its ligands", "definition": "[the surface with 2 H on its Zn atom and 2 F fewer] → [the surface without its Zn atom and 2 F] + ZnH₂", "eV": {"r²SCAN+rVV10": 2.18, "HSE06-D3(BJ)": 1.98, "rev-vdW-DF2": 1.68, "RPBE": 0.81, "ωB97M-V": 1.97}, "agreement": "The 4 methods with dispersion agree on the sign, and span 0.50 eV, or 23% of r²SCAN+rVV10's value. RPBE, without dispersion, has the same sign as r²SCAN+rVV10."}, {"quantity": "energy for the atom to leave as its plain halide", "definition": "[the starting surface] → [the surface without its Zn atom and 2 F] + ZnF₂", "eV": {"r²SCAN+rVV10": 4.03, "HSE06-D3(BJ)": 3.59, "rev-vdW-DF2": 3.09, "RPBE": 1.83, "ωB97M-V": 3.85}, "agreement": "The 4 methods with dispersion agree on the sign, and span 0.94 eV, or 23% of r²SCAN+rVV10's value. RPBE, without dispersion, has the same sign as r²SCAN+rVV10."}, {"quantity": "energy of the whole removal from this site", "definition": "[the starting surface] + 2 H₂ → [the surface without its Zn atom and 2 F] + ZnH₂ + 2 HF", "eV": {"r²SCAN+rVV10": 5.07, "HSE06-D3(BJ)": 4.38, "rev-vdW-DF2": 4.08, "RPBE": 2.7, "ωB97M-V": 4.71}, "agreement": "The 4 methods with dispersion agree on the sign, and span 0.99 eV, or 20% of r²SCAN+rVV10's value. RPBE, without dispersion, has the same sign as r²SCAN+rVV10."}, {"quantity": "energy of the vacancy's healing", "definition": "[the surface without its Zn atom and 2 F] → [the surface without its Zn atom and 2 F, with its other metal atoms free to change sites]", "eV": {"HSE06-D3(BJ)": -0.65, "rev-vdW-DF2": -0.64, "RPBE": -0.57, "ωB97M-V": -0.68}}, {"quantity": "energy of the whole removal from the bulk crystal", "definition": "[one Zn atom's share of the bulk crystal] + 2 H₂ → ZnH₂ + 2 HF", "eV": {"r²SCAN+rVV10": 3.9, "HSE06-D3(BJ)": 3.37, "rev-vdW-DF2": 3.16, "RPBE": 2.15, "ωB97M-V": 3.58}, "agreement": "The 4 methods with dispersion agree on the sign, and span 0.74 eV, or 19% of r²SCAN+rVV10's value. RPBE, without dispersion, has the same sign as r²SCAN+rVV10."}, {"quantity": "energy to take up the last ligand from another reagent", "definition": "[the surface with 1 H on its Zn atom and 1 F fewer] + SiH₄ → [the surface with 2 H on its Zn atom and 2 F fewer] + SiH₃F", "eV": {"r²SCAN+rVV10": 0.36, "HSE06-D3(BJ)": 0.25, "rev-vdW-DF2": 0.14, "RPBE": -0.04, "ωB97M-V": 0.31}, "agreement": "The 4 methods with dispersion agree on the sign, and span 0.22 eV, or 61% of r²SCAN+rVV10's value. RPBE, without dispersion, has the opposite sign to r²SCAN+rVV10."}, {"quantity": "energy of the whole removal from this site by that reagent", "definition": "[the starting surface] + 2 SiH₄ → [the surface without its Zn atom and 2 F] + ZnH₂ + 2 SiH₃F", "eV": {"r²SCAN+rVV10": 2.76, "HSE06-D3(BJ)": 2.38, "rev-vdW-DF2": 1.88, "RPBE": 0.75, "ωB97M-V": 2.5}, "agreement": "The 4 methods with dispersion agree on the sign, and span 0.88 eV, or 32% of r²SCAN+rVV10's value. RPBE, without dispersion, has the same sign as r²SCAN+rVV10."}], "notes": ["In the search for the surface with 1 H on its Zn atom and 1 F fewer, the learned potential met a form 1.56 eV below its own lowest, in which a ligand broke up or bonded to another atom than a metal's, and which DFT didn't calculate. That form was passed over, so the state may be metastable.", "With 1 H, 1 H lies under the surface, and no way there was calculated. So that state's energy isn't that of binding on top.", "In the search for the surface with 2 H on its Zn atom and 2 F fewer, the learned potential met a form 2.39 eV below its own lowest, in which a ligand broke up or bonded to another atom than a metal's, and which DFT didn't calculate. That form was passed over, so the state may be metastable.", "With 2 H, 1 H lies under the surface, and no way there was calculated. So that state's energy isn't that of binding on top.", "The energies of leaving and removal are to the vacancy at the atom's own site. Adding the energy of healing gives them once its neighbours have moved."], "states": {"about": "All of these are r²SCAN+rVV10's, unless a key names another method. An atom's number is its place in the cell, and a bonded neighbour is any atom within about 1.3 times the sum of the covalent radii. A slab's gap and edges are those of the whole thin slab at its k-points, surface states and underside included, so they aren't the material's own. Where a molecule has no bound empty level, its LUMO is a state of its box. The dipole is the whole cell's, and is positive where its positive end is on top. Numbers differ from state to state. Positions are those of the reacting atom, its ligands and their bonded neighbours, or of the atoms around a vacancy, with the vacuum along +z.", "each": [{"state": "the starting surface", "formula": "Zn₄₈F₉₆", "bonded_neighbours_Å": {"Zn43": "F87 1.96, F100 2.00, F120 2.00, F97 2.00, F123 2.00"}, "bonds_that_tie_it_to_the_surface_Å": {"Zn43": [1.96, 2.0, 2.0, 2.0, 2.0]}, "bader_charges_e": {"Zn43": 1.52}, "gap_eV": {"r²SCAN+rVV10": 3.79, "HSE06-D3(BJ)": 5.55}, "band_edges_from_the_vacuum_eV": {"r²SCAN+rVV10": {"highest_filled": -8.34, "lowest_empty": -4.55}, "HSE06-D3(BJ)": {"highest_filled": -9.63, "lowest_empty": -4.08}}, "dipole_e_Å": -0.05, "positions_Å": "Zn43 9.98 6.24 13.81; F87 9.83 6.24 11.85; F97 11.22 4.68 13.87; F100 11.22 7.80 13.88; F120 8.77 4.68 14.12; F123 8.77 7.80 14.12"}, {"state": "the surface with 1 H on its Zn atom and 1 F fewer", "formula": "Zn₄₈HF₉₅", "other_starts_relaxed_by_dft_lie_higher_by_eV": [0.08], "bonded_neighbours_Å": {"Zn43": "H144 1.67, F122 2.02, F119 2.02, F96 2.03, F99 2.03"}, "bonds_that_tie_it_to_the_surface_Å": {"Zn43": [2.02, 2.02, 2.03, 2.03]}, "ligands'_bonds_to_metal_atoms_Å": ["H: H144–Zn15 1.89, H144–Zn17 1.88, H144–Zn43 1.67"], "rise_from_its_starting_place_Å": -0.41, "bader_charges_e": {"Zn43": 1.38, "H144": -0.46}, "gap_eV": {"r²SCAN+rVV10": 3.88, "HSE06-D3(BJ)": 5.64}, "dipole_e_Å": -0.07}, {"state": "the surface with 2 H on its Zn atom and 2 F fewer", "formula": "Zn₄₈H₂F₉₄", "other_starts_relaxed_by_dft_lie_higher_by_eV": [0.0, 0.1, 0.1], "bonded_neighbours_Å": {"Zn43": "H143 1.70, H144 1.82, F98 2.03, F118 2.03, F121 2.08"}, "bonds_that_tie_it_to_the_surface_Å": {"Zn43": [2.03, 2.03, 2.08]}, "ligands'_bonds_to_metal_atoms_Å": ["H: H143–Zn15 1.87, H143–Zn17 1.89, H143–Zn43 1.70", "H: H144–Zn42 1.76, H144–Zn43 1.82"], "rise_from_its_starting_place_Å": -0.36, "bader_charges_e": {"Zn43": 1.27, "H143": -0.47, "H144": -0.45, "sum over the ligands": -0.92}, "gap_eV": {"r²SCAN+rVV10": 3.9, "HSE06-D3(BJ)": 5.25}, "band_edges_from_the_vacuum_eV": {"r²SCAN+rVV10": {"highest_filled": -8.37, "lowest_empty": -4.47}, "HSE06-D3(BJ)": {"highest_filled": -9.25, "lowest_empty": -4.0}}, "dipole_e_Å": -0.05, "positions_Å": "Zn15 9.92 4.74 10.62; Zn17 9.93 7.74 10.63; Zn42 10.14 3.24 13.80; Zn43 10.07 6.14 13.45; F98 11.24 7.77 13.77; F118 8.73 4.71 13.99; F121 8.80 7.71 13.95; H143 9.89 6.23 11.75; H144 11.12 4.70 13.83"}, {"state": "H₂", "formula": "H₂", "bonded_neighbours_Å": {"H1": "H2 0.74"}, "bader_charges_e": {"H1": 0.0, "H2": 0.0}}, {"state": "HF", "formula": "HF", "bonded_neighbours_Å": {"H1": "F2 0.92"}, "bader_charges_e": {"H1": 0.72, "F2": -0.72}}, {"state": "the surface without its Zn atom and 2 F", "formula": "Zn₄₇F₉₄", "other_starts_relaxed_by_dft_lie_higher_by_eV": [0.1, 0.11], "bonded_neighbours_Å": {"F86": "Zn15 1.92, Zn17 1.93", "F96": "Zn42 1.90, Zn22 1.92", "F99": "Zn24 1.90, Zn43 1.91", "F119": "Zn42 1.91, Zn36 1.92", "Zn43": "F128 1.88, F99 1.91, F90 1.99, F124 2.08, F102 2.10", "Zn36": "F131 1.91, F119 1.92, F121 1.96, F118 2.06, F120 2.14", "Zn38": "F128 1.93, F132 1.93, F131 1.95, F123 2.15, F122 2.17, F121 2.22", "Zn22": "F127 1.92, F96 1.92, F97 1.97, F94 2.00, F95 2.18"}, "gap_eV": {"r²SCAN+rVV10": 3.79, "HSE06-D3(BJ)": 5.56}, "dipole_e_Å": 0.13, "positions_Å": "Zn22 13.20 4.50 13.74; Zn36 6.74 4.86 13.82; Zn38 6.72 7.88 14.09; Zn43 10.00 9.27 13.84; F86 9.79 6.23 11.87; F96 11.29 4.52 13.95; F99 11.41 7.98 13.91; F119 8.34 4.06 14.52"}, {"state": "ZnH₂", "formula": "ZnH₂", "bonded_neighbours_Å": {"Zn1": "H2 1.51, H3 1.51"}, "bader_charges_e": {"Zn1": 0.71, "H2": -0.35, "H3": -0.35}, "homo_lumo_gap_eV": {"r²SCAN+rVV10": 6.22, "HSE06-D3(BJ)": 6.61}, "positions_Å": "Zn1 8.01 8.00 8.00; H2 8.70 9.22 8.58; H3 7.31 6.78 7.42"}, {"state": "ZnF₂", "formula": "ZnF₂", "bonded_neighbours_Å": {"Zn1": "F3 1.71, F2 1.71"}, "bader_charges_e": {"Zn1": 1.36, "F3": -0.68}}, {"state": "the surface without its Zn atom and 2 F, with its other metal atoms free to change sites", "formula": "Zn₄₇F₉₄", "other_starts_relaxed_by_dft_lie_higher_by_eV": [0.11], "bonded_neighbours_Å": {"Zn38": "F122 1.93, F86 1.97, F96 2.01, F120 2.03, F131 2.03", "F86": "Zn38 1.97, Zn15 2.03, Zn17 2.03", "F96": "Zn42 1.98, Zn38 2.01, Zn22 2.12", "F120": "Zn24 2.03, Zn43 2.03, Zn38 2.03", "Zn43": "F122 1.93, F90 1.97, F101 2.01, F120 2.03, F123 2.03", "Zn42": "F82 1.96, F96 1.98, F115 2.00, F93 2.01, F131 2.02", "Zn24": "F128 1.94, F127 1.94, F120 2.03, F98 2.03, F99 2.14, F97 2.14", "Zn36": "F119 1.88, F130 1.91, F117 2.01, F118 2.07, F131 2.07"}, "gap_eV": {"r²SCAN+rVV10": 3.79, "HSE06-D3(BJ)": 5.55}, "dipole_e_Å": 0.3}, {"state": "SiH₄", "formula": "SiH₄", "bonded_neighbours_Å": {"Si1": "H2 1.48, H4 1.48, H3 1.48, H5 1.48"}, "bader_charges_e": {"Si1": 2.77}}, {"state": "SiH₃F", "formula": "SiH₃F", "bonded_neighbours_Å": {"Si1": "H3 1.48, H2 1.48, H4 1.48, F5 1.60"}, "bader_charges_e": {"Si1": 2.96, "H4": -0.7, "F5": -0.87}}]}, "run_times": ["r²SCAN+rVV10 relaxation in our DFT code, with the learned potential PET-MAD choosing the steps, 12 runs (141 to 144 atoms): 34 to 197 s each on 16 vCPUs (AMD EPYC, Intel Xeon).", "r²SCAN+rVV10 single point in our DFT code, with a search for lower electronic states, 12 runs (141 to 144 atoms): 64 to 183 s each on 16 vCPUs (AMD EPYC, Intel Xeon).", "search for low forms with the learned potential PET-MAD and D3(BJ), 6 runs (141 to 144 atoms): 1,872 to 4,785 s each on 16 vCPUs (AMD EPYC, Intel Xeon).", "search for low forms with the learned potential PET-MAD and D3(BJ), 2 runs (141 to 144 atoms): 1,988 to 2,667 s each on 32 vCPUs (AMD EPYC, Intel Xeon).", "rev-vdW-DF2 single point in our DFT code, with a search for lower electronic states, 5 runs (141 to 144 atoms): 45 to 161 s each on 16 vCPUs (AMD EPYC, Intel Xeon).", "RPBE single point in our DFT code, with a search for lower electronic states, 5 runs (141 to 144 atoms): 33 to 110 s each on 16 vCPUs (AMD EPYC, Intel Xeon).", "HSE06-D3(BJ) single point in our DFT code, with a search for lower electronic states, 2 runs (141 to 144 atoms): 16 to 18 s each on one H200.", "ωB97M-V single point in our DFT code, with a search for lower electronic states, 2 runs (141 to 144 atoms): 42 to 44 s each on one H200.", "HSE06-D3(BJ) single point in our DFT code, with a search for lower electronic states, 2 runs (144 atoms): 306 to 359 s each on 16 vCPUs (AMD EPYC).", "ωB97M-V single point in our DFT code, with a search for lower electronic states, 2 runs (144 atoms): 1,420 to 1,898 s each on 16 vCPUs (AMD EPYC).", "search for a molecule's low forms with the learned potential OrbMol-v2, 6 runs (2 to 5 atoms): 10 to 16 s each on 8 vCPUs (AMD EPYC, Intel Xeon).", "r²SCAN+rVV10 relaxation of a molecule in our DFT code, with the learned potential OrbMol-v2 choosing the steps, 6 runs (2 to 5 atoms): 10 to 37 s each on 16 vCPUs (AMD EPYC).", "r²SCAN+rVV10 single point of a molecule in our DFT code, with a search for lower electronic states, 6 runs (2 to 5 atoms): 30 to 86 s each on 8 vCPUs (AMD EPYC).", "rev-vdW-DF2 single point of a molecule in our DFT code, with a search for lower electronic states, 6 runs (2 to 5 atoms): 16 to 39 s each on 8 vCPUs (AMD EPYC).", "RPBE single point of a molecule in our DFT code, with a search for lower electronic states, 6 runs (2 to 5 atoms): 8 to 17 s each on 8 vCPUs (AMD EPYC).", "HSE06-D3(BJ) single point of a molecule in our DFT code, with a search for lower electronic states, 6 runs (2 to 5 atoms): 19 to 42 s each on 8 vCPUs (AMD EPYC).", "ωB97M-V single point of a molecule in our DFT code, with a search for lower electronic states, 6 runs (2 to 5 atoms): 60 to 215 s each on 8 vCPUs (AMD EPYC).", "ωB97M-V single point in our DFT code, with a search for lower electronic states (141 atoms): 42 s on one H100.", "HSE06-D3(BJ) single point in our DFT code, with a search for lower electronic states (141 atoms): 18 s on one H100.", "r²SCAN+rVV10 single point of the bulk crystal in our DFT code, with a search for lower electronic states (6 atoms): 3 s on 16 vCPUs (AMD EPYC).", "rev-vdW-DF2 single point of the bulk crystal in our DFT code, with a search for lower electronic states (6 atoms): 4 s on 16 vCPUs (AMD EPYC).", "RPBE single point of the bulk crystal in our DFT code, with a search for lower electronic states (6 atoms): 3 s on 16 vCPUs (AMD EPYC).", "HSE06-D3(BJ) single point of the bulk crystal in our DFT code, with a search for lower electronic states (6 atoms): 47 s on 16 vCPUs (AMD EPYC).", "ωB97M-V single point of the bulk crystal in our DFT code, with a search for lower electronic states (6 atoms): 15 s on one H200."]}